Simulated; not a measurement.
{"formula": "Fr3GaF6", "space_group": "Fm-3m", "property": "refractive index and optical absorption", "method": {"name": "r²SCAN by independent particles, moved to HSE06's gap, without excitons, local fields, phonons or spin–orbit coupling", "program": "dft", "known_error": "In our tests on 54 crystals with direct gaps over 1.2 eV, it missed the refractive index measured below the gap by 3% on average, while Abbe numbers were about a quarter too high, and absorption near the edge was often only half the measured."}, "notes": ["The onsets rest on HSE06's gap, which is too narrow in such halides, and leave out excitons, which lower a real edge and so take back part of that error. In our tests on five, that gap lay from 1.5 eV under the measured edge of absorption to 0.3 above it.", "The remaining notes are on the crystal's structure and ground state.", "Nearly all the compounds of Fr from which the hull is built are copies of like elements' compounds, so a missing competing phase is likelier than usual.", "The gap of a halide in r²SCAN is typically 25 to 35% too narrow, by our tests.", "With spin–orbit coupling a gap in r²SCAN is usually too narrow, so it needn't be nearer the real one than the gap without."], "caution": "Some of these results are doubtful; see the notes after them.", "structure": {"cell": {"a": 9.564}, "sites": [["Fr", "4a", 0, 0, 0], ["Fr", "8c", 0.25, 0.25, 0.25], ["Ga", "4b", 0.5, 0.5, 0.5], ["F", "24e", 0.301, 0, 0]], "relaxed_in": "r²SCAN", "starting_structure": "a guess, made by putting other elements into another crystal's structure, with its cell estimated from like compounds, by learned potentials and a fit to DFT's volumes"}, "values": {"refractive_index_at_long_wavelengths": 1.55, "electronic_permittivity": 2.4, "refractive_index_at_589_nm": 1.56, "abbe_number": 81, "onset_of_direct_absorption_at_1_per_μm_eV": 7.92, "onset_above_band_gap_eV": 0.62, "onset_of_direct_absorption_at_10_per_μm_eV": 8.74, "direct_absorption_at_589_nm_per_μm": 0, "efficiency_of_an_ideal_solar_cell_0.5_μm_thick_by_direct_absorption_percent": 0.0}, "ground_state": {"method": "r²SCAN", "program": "dft", "energy_above_hull_meV_per_atom": 0, "magnetic_order": "none"}, "notes_on_the_results": {"notes": ["Every transition is moved up by 1.21 eV, which makes the least direct gap 7.64 eV, as in HSE06. The band gap in HSE06 is 7.30 eV, and without phonons nothing is absorbed between the two.", "The transition across r²SCAN's least direct gap, at Γ, is forbidden or nearly so: its Kane energy 2|p|²/m is under 0.01 eV. The first transition at that point whose mean Kane energy is 1 eV or more lies 0.28 eV higher.", "Up to 15 eV, the mean ε₂, smoothed by 0.1 eV, has peaks of 2.2 at 10.4 eV, 3.3 at 13.3 eV and 5.4 at 14.1 eV.", "Spin–orbit coupling, which is left out, narrows the least direct gap by 0.18 eV, and may move the onsets by as much."]}, "run_times": {"this_property": ["HSE06 single point with band energies (10 atoms, 3×3×3 k-mesh, bands at 3 k-points): 8 s on 16 vCPUs (AMD EPYC).", "r²SCAN single point with independent-particle optics, 2 runs (10 atoms, 4×4×4 k-mesh): 15 s (1 k-point for the optics, 27 empty bands) and 94 s (45 empty bands, k·p interpolation between the k-points) on 4 vCPUs (Intel Xeon).", "Together these used 9.4 vCPU-minutes."]}}